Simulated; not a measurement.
{"formula": "Sc6SnGe2S3", "space_group": "C2/m", "property": "orbital make-up of the electronic states", "method": {"name": "r²SCAN, with Löwdin's projections of the states", "program": "our DFT code", "known_error": "In our tests on 61 crystals, our DFT code and VASP agreed within 0.05 eV on a centre and 1 point on a share nine times in ten, but another choice of orbitals often changes a share by 10 to 60% of itself, and typically moves a centre by 0.1 eV, or by 0.3 for an early metal's d and 0.7 for a metal's p."}, "notes": ["Our DFT code projects the states on free atoms' orbitals, made orthogonal by Löwdin's method, and our own script averages over energy, so counts and shares are approximate.", "A shell's centre is the mean energy of the middle 80% of its filled states, over all its element's atoms, and its marks are the means around their 10% and 90% points. Its count includes its share of the bonds, so a formally empty shell has one too.", "Energies are from the Fermi level, and states are counted down to −17 eV. A shell may have gaps between its marks, so its centre is a mean and needn't be a level. Weight in a distant band can pull a mark far out, and the centre too.", "Densities of states are of both spins, and are converged to about 5%, except beside narrow peaks and in dips. Those at the Fermi level are averaged over about 0.1 eV, so beside a steep edge they take in its tail.", "The rest of the states lies in shells that aren't named, such as most elements' outer s, or in no orbital, as between the atoms. Most metals' empty p shells aren't projected on, so their neighbours' counts and shares take in part of that weight.", "The d shell of Sc is wide enough to take in part of the neighbours' states, so its weight in the filled states and at the Fermi level can be too high.", "These states are calculated without spin–orbit coupling, which would split Sn 5p."], "values": {"filled_shells": {"Sc 3d": {"electrons_per_atom": 1.8, "centre_eV": -2.54, "lower_mark_eV": -7.3, "upper_mark_eV": -0.4}, "Sn 5s": {"electrons_per_atom": 1.4, "centre_eV": -7.43, "lower_mark_eV": -8.6, "upper_mark_eV": -5.3}, "Sn 5p": {"electrons_per_atom": 3.2, "centre_eV": -1.91, "lower_mark_eV": -4.5, "upper_mark_eV": -0.5}, "Ge 4s": {"electrons_per_atom": 1.4, "centre_eV": -8.33, "lower_mark_eV": -9.1, "upper_mark_eV": -6.6}, "Ge 4p": {"electrons_per_atom": 3.3, "centre_eV": -1.89, "lower_mark_eV": -3.8, "upper_mark_eV": -0.6}, "S 3p": {"electrons_per_atom": 4.8, "centre_eV": -4.88, "lower_mark_eV": -5.9, "upper_mark_eV": -3.6}}, "states_at_the_fermi_level_per_eV_per_atom": 0.29, "mean_states_per_eV_per_atom_in_ranges_from_the_fermi_level": {"−1.5 to 0 eV": 0.43, "−0.3 to 0 eV": 0.34, "0 to 0.3 eV": 0.25, "0 to 1.5 eV": 0.47}, "shares_at_the_fermi_level_percent": {"Sc 3d": 67, "Ge 4p": 14, "Sn 5p": 12, "S 3p": 3, "the rest": 4}, "states_at_the_fermi_level_per_eV_per_atom_of_its_element": {"Sc 3d": 0.39, "Sn 5s": 0.002, "Sn 5p": 0.42, "Ge 4s": 0.002, "Ge 4p": 0.25, "S 3p": 0.041}}, "structure": {"cell": {"a": 16.913, "b": 3.79, "c": 7.807, "beta": 104.88}, "sites": [["Sc", "4i", 0.1696, 0, 0.5806], ["Sc", "4i", 0.1733, 0, 0.0881], ["Sc", "4i", 0.499, 0, 0.2701], ["Sn", "2a", 0, 0, 0], ["Ge", "4i", 0.3347, 0, 0.669], ["S", "2c", 0, 0, 0.5], ["S", "4i", 0.3331, 0, 0.1696]], "relaxed_in": "r²SCAN", "starting_structure": "a calculated one from the Alexandria database"}, "ground_state": {"method": "r²SCAN", "program": "our DFT code", "energy_above_hull_meV_per_atom": 74, "magnetic_order": "none"}, "notes_on_the_results": {"notes": ["Within 1.5 eV of the Fermi level the density of states, per eV and atom and averaged over about 0.1 eV, is highest (0.85) at the upper end of that range. Within 1.5 eV of the Fermi level it is lowest (0.24) at +0.20 eV."]}, "run_times": {"this_property": ["Our DFT code, r²SCAN single point with density of states (12 atoms, 500 k-points, 2,916-point k-mesh for the density of states): 64 s on 16 vCPUs (AMD EPYC)."]}}